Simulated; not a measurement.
{"material": "amorphous B₅₇Mg₃₁Si₁₂ oxide", "family": "silicate glasses and oxynitrides", "design": {"base": "B", "second": "Si", "second_percent": 12, "third": "Mg", "third_percent": 31, "fourth": null, "fourth_percent": 0, "nitrogen": 0}, "nominal_atomic_percent": {"B": 23.7, "Mg": 12.89, "O": 58.42, "Si": 4.99}, "method": "One cell of this glass, which learned potentials quenched from the melt and DFT then relaxed. One cell's values scatter about the glass's. Springs kept the hot anions from pairing. So fast a quench leaves more disorder than a real glass has, and the composition may really crystallise or unmix. VASP then calculated the cells in r²SCAN+rVV10 at one k-point, without spin. A learned potential proposes how the ions follow a strain or a field, and directions in which it slides are pinned. That can leave one cell's modulus a fifth too high. The moduli are Voigt's averages, an upper bound. Neighbours are counted within 1.32 times the cation's usual distance to its three nearest anions, and their means are over the cations. The mean bond length averages each kind of bond's median. The formation energy is from the elements' crystals and molecules, with no correction. The electrons' responses are plain r²SCAN's. The spectrum is of independent electrons on a finer mesh, with the empty bands raised by HSE06's shift. Tauc's line is fitted where α is 30,000 to 200,000 per cm, and no gap is given where it ends well below the cells' lowest transitions. The index is at 633 nm, from ε∞ in a finite field, with that spectrum's dispersion.", "check_against_measurements": {"summary": "Against measurements on dense films and bulk glasses of oxides and oxynitrides, this method's mean error, and its root-mean-square error in a change, were: density 1% low and 5% (45 cases); Young's modulus 18% low and 21% (29 cases); index 1% high and 3% (34 cases); dielectric constant κ 3% low and 37% (76 cases); Tauc gap 13% low and 23% (31 cases, and 1 with no value). Over amorphous materials of all sorts, they were 1% high and 2% for 50 bond lengths, and 1% high and 13% for 53 coordination numbers. No formation energy or thermal conductivity was compared.", "properties": {"density": {"bar": "met", "least_change_taken_as_resolved": "12%"}, "Young's modulus": {"bar": "missed, with an error in a change of 21% (23% among films), against a bar of 11% and 64% for predicting no change", "least_change_taken_as_resolved": "26%"}, "refractive index": {"bar": "missed, with an error in a change of 4.1% among films, against a bar of 3.5% and 19% for predicting no change", "least_change_taken_as_resolved": "7%"}, "dielectric constant κ": {"bar": "missed, with an error in a change of 37% (45% among films), against a bar of 15% and 90% for predicting no change", "least_change_taken_as_resolved": "57%"}, "Tauc gap": {"bar": "missed, with an error in a change of 23%, against a bar of 9% and 39% for predicting no change", "least_change_taken_as_resolved": "26%"}, "mean bond length": {"bar": "missed, with an error in a change of 2.7% among films, against a bar of 2% and 22% for predicting no change", "least_change_taken_as_resolved": "4%"}, "mean coordination number": {"bar": "missed, with an error in a change of 13% (15% among films), against a bar of 10% and 69% for predicting no change", "least_change_taken_as_resolved": "17%"}}}, "atoms_in_the_cell": {"B": 24, "Mg": 13, "O": 59, "Si": 5}, "density_g_per_cm3": 2.47, "youngs_modulus_gpa": 76.65, "mean_coordination": 3.81, "mean_bond_length_angstrom": 1.668, "formation_energy_ev_per_atom": -2.731, "static_dielectric_constant": 6.282, "refractive_index": 1.566, "tauc_gap_ev": 6.697, "bulk_modulus_gpa": 69.864, "shear_modulus_gpa": 29.097, "electronic_dielectric_constant": 2.422, "hse06_gap_between_levels_at_gamma_ev": 6.051, "failures": [], "structure_from_the_learned_potential": {"cubic_cell_side_angstrom": 10.386, "positions_angstrom": {"B": [[9.942, 1.76, 1.15], [2.86, 4.44, 7.837], [2.094, 8.033, 3.107], [4.905, 5.048, 3.415], [5.891, 8.359, 9.063], [10.288, 7.402, 9.361], [4.32, 9.492, 2.589], [8.925, 0.9, 7.171], [3.049, 1.927, 8.66], [0.877, 3.78, 2.185], [9.585, 4.782, 3.949], [6.982, 4.547, 2.241], [0.277, 8.024, 1.323], [10.071, 1.864, 9.051], [4.465, 2.111, 5.717], [6.175, 9.157, 1.082], [1.854, 6.744, 7.922], [8.091, 2.822, 3.585], [1.996, 8.04, 5.764], [5.937, 7.87, 5.008], [3.851, 6.983, 9.609], [9.155, 9.216, 5.572], [8.687, 5.347, 8.713], [6.726, 4.7, 10.317]], "Mg": [[3.289, 9.332, 8.111], [1.246, 5.895, 4.662], [0.649, 4.619, 9.928], [9.705, 0.68, 3.997], [8.182, 8.127, 3.025], [8.091, 6.298, 5.998], [10.053, 3.554, 6.783], [1.176, 0.458, 6.73], [3.882, 9.937, 4.95], [8.676, 9.73, 0.581], [5.983, 0.503, 7.647], [7.109, 3.506, 7.424], [6.474, 0.955, 2.559]], "O": [[6.058, 1.47, 0.777], [7.825, 1.56, 3.891], [3.925, 5.0, 7.208], [3.853, 1.995, 9.759], [9.498, 5.911, 4.677], [6.698, 8.941, 10.237], [0.011, 3.136, 8.806], [5.356, 3.134, 5.986], [9.224, 9.104, 4.264], [7.499, 4.739, 9.163], [9.299, 8.545, 9.223], [1.873, 5.276, 8.328], [4.929, 8.364, 5.537], [7.622, 3.352, 2.376], [1.506, 7.915, 4.496], [8.937, 5.097, 7.397], [4.845, 8.979, 1.423], [2.412, 6.591, 2.854], [9.603, 1.309, 10.229], [1.208, 4.012, 5.493], [6.94, 7.864, 8.117], [3.355, 2.401, 4.972], [8.903, 3.631, 4.357], [0.115, 4.797, 2.941], [6.994, 7.402, 4.488], [2.04, 6.844, 6.434], [8.824, 8.231, 6.5], [7.125, 5.294, 1.108], [9.701, 0.818, 2.053], [0.945, 1.43, 5.029], [7.908, 10.348, 7.788], [4.169, 4.844, 2.305], [2.72, 3.09, 7.967], [0.041, 3.035, 1.249], [4.355, 5.277, 4.653], [6.468, 5.275, 6.44], [2.365, 9.265, 6.279], [9.333, 8.128, 1.529], [1.173, 8.547, 2.205], [3.319, 6.28, 0.261], [8.503, 2.194, 6.867], [9.481, 0.093, 6.028], [5.597, 3.958, 10.314], [0.623, 7.354, 8.162], [2.527, 0.768, 8.191], [4.858, 0.127, 3.298], [7.121, 9.517, 2.032], [10.142, 0.936, 8.021], [0.729, 7.531, 0.124], [1.722, 4.589, 1.222], [9.527, 6.001, 9.567], [4.743, 0.866, 6.142], [2.997, 7.44, 8.598], [6.271, 4.976, 3.335], [5.16, 7.23, 9.577], [3.256, 8.908, 3.259], [1.697, 3.006, 3.047], [6.158, 2.183, 8.546], [5.128, 9.408, 8.483]], "Si": [[8.261, 8.743, 7.997], [1.792, 2.748, 4.632], [5.026, 4.756, 6.053], [2.906, 5.629, 1.649], [5.452, 2.336, 9.994]]}}, "structure_relaxed_by_dft": {"cubic_cell_side_angstrom": 10.372, "positions_angstrom": {"B": [[9.898, 1.774, 1.149], [2.843, 4.42, 7.838], [2.096, 8.027, 3.095], [4.889, 5.049, 3.424], [5.892, 8.34, 9.044], [10.279, 7.389, 9.345], [4.31, 9.49, 2.591], [8.912, 0.898, 7.153], [3.038, 1.91, 8.667], [0.875, 3.775, 2.17], [9.582, 4.776, 3.946], [6.971, 4.553, 2.251], [0.292, 8.026, 1.311], [10.032, 1.864, 9.041], [4.461, 2.121, 5.705], [6.16, 9.152, 1.077], [1.853, 6.722, 7.903], [8.077, 2.814, 3.608], [1.986, 8.02, 5.751], [5.939, 7.873, 5.014], [3.859, 6.953, 9.585], [9.158, 9.195, 5.557], [8.67, 5.346, 8.691], [6.721, 4.693, 10.307]], "Mg": [[3.283, 9.312, 8.098], [1.244, 5.888, 4.644], [0.629, 4.604, 9.927], [9.697, 0.675, 4.003], [8.176, 8.11, 3.013], [8.08, 6.299, 5.986], [10.045, 3.557, 6.764], [1.179, 0.455, 6.73], [3.872, 9.932, 4.944], [8.645, 9.732, 0.567], [5.975, 0.502, 7.622], [7.102, 3.502, 7.417], [6.469, 0.958, 2.568]], "O": [[6.078, 1.447, 0.773], [7.801, 1.55, 3.917], [3.922, 4.978, 7.225], [3.845, 1.99, 9.767], [9.483, 5.908, 4.67], [6.691, 8.937, 10.217], [10.353, 3.14, 8.796], [5.359, 3.143, 5.97], [9.218, 9.085, 4.247], [7.483, 4.732, 9.146], [9.296, 8.544, 9.212], [1.853, 5.261, 8.322], [4.934, 8.375, 5.544], [7.603, 3.355, 2.403], [1.492, 7.894, 4.482], [8.92, 5.089, 7.376], [4.828, 8.972, 1.419], [2.416, 6.586, 2.829], [9.545, 1.312, 10.218], [1.209, 4.013, 5.473], [6.945, 7.839, 8.103], [3.363, 2.425, 4.947], [8.914, 3.617, 4.363], [0.123, 4.796, 2.933], [6.993, 7.404, 4.486], [2.04, 6.815, 6.415], [8.825, 8.213, 6.49], [7.13, 5.29, 1.11], [9.669, 0.844, 2.068], [0.961, 1.422, 5.03], [7.892, 10.329, 7.766], [4.149, 4.809, 2.321], [2.703, 3.072, 7.973], [0.02, 3.049, 1.226], [4.337, 5.287, 4.663], [6.46, 5.289, 6.438], [2.358, 9.246, 6.27], [9.331, 8.139, 1.519], [1.196, 8.56, 2.182], [3.333, 6.234, 0.241], [8.492, 2.196, 6.853], [9.477, 0.092, 6.016], [5.599, 3.938, 10.326], [0.626, 7.353, 8.14], [2.521, 0.749, 8.194], [4.847, 0.145, 3.295], [7.105, 9.501, 2.036], [10.13, 0.931, 8.015], [0.743, 7.511, 0.12], [1.723, 4.573, 1.211], [9.513, 6.002, 9.547], [4.724, 0.873, 6.137], [3.005, 7.417, 8.574], [6.256, 4.998, 3.337], [5.17, 7.208, 9.565], [3.26, 8.891, 3.277], [1.683, 2.982, 3.027], [6.139, 2.179, 8.527], [5.125, 9.384, 8.456]], "Si": [[8.26, 8.729, 7.983], [1.796, 2.743, 4.615], [5.016, 4.766, 6.06], [2.911, 5.608, 1.635], [5.446, 2.319, 9.988]]}}, "run_times": ["melt and quench on the learned potential PET-MAD-S 1.6 (with VASP's single points, to correct its pressure), 6 runs (101 atoms): 6,471 to 6,590 s each on 4 vCPUs (AMD EPYC).", "r²SCAN+rVV10 relaxation in VASP, 6 runs (101 atoms): 220 to 513 s each on 16 vCPUs (AMD EPYC).", "r²SCAN response to a field in VASP, 4 runs (101 atoms): 491 to 768 s each on 16 vCPUs (AMD EPYC, Intel Xeon).", "r²SCAN+rVV10 force constants in VASP, 4 runs (101 atoms): 396 to 487 s each on 16 vCPUs (AMD EPYC, Intel Xeon).", "r²SCAN+rVV10 elastic constants in VASP, 6 runs (101 atoms): 554 to 1,232 s each on 16 vCPUs (AMD EPYC, Intel Xeon).", "HSE06 levels in VASP, 4 runs (101 atoms): 80 to 148 s each on 16 vCPUs (AMD EPYC).", "r²SCAN optical spectrum in VASP, 4 runs (101 atoms): 340 to 632 s each on 16 vCPUs (AMD EPYC, Intel Xeon)."]}